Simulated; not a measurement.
{"formula": "ScTaPd2Sn2", "space_group": "Pmn2_1", "property": "relaxed structure and formation energy", "method": {"name": "r²SCAN", "program": "dft", "known_error": "On alloys and other crystals with few anions or none in our tests, it missed measured formation enthalpies by 0.05 eV per atom and volumes by 1.5% on average. Its competing phases and elements may have used one too. Put on one zero, their energies agreed within 0.13 meV per atom in nine of ten, but about one magnetic run in fifty ended in another state."}, "notes": ["A learned potential took the relaxation's first steps, and DFT finished it. No distortion of lower symmetry was looked for, except any that an order of spins or orbitals brings, so the crystal may be unstable against one.", "The values with spin–orbit coupling rest on a further run, with no atom moved. All the others leave it out.", "The hull is built from a list of measured and predicted phases of these elements, in the same method. Most of those were relaxed by a learned potential and then loosely by DFT, which in a few left the potential's cell as it was.", "In our tests the cohesive energies of 22 transition metals missed by 0.4 eV per atom on average, and a compound carries its elements' errors in proportion.", "A label such as Pd1 counts that element's sites, in the structure's order.", "Our list of phases has no other structure of this formula, so none was compared.", "In an intermetallic compound, boride, carbide or silicide of a transition metal, the gap in r²SCAN can be too wide as well as too narrow."], "caution": "Some of these results are doubtful; see the notes after them.", "values": {"formation_energy_eV_per_atom": -0.613, "energy_above_hull_meV_per_atom": 9, "cohesive_energy_eV_per_atom": 5.06, "band_gap_eV": 0.45, "gap_is_direct": false, "least_direct_gap_eV": 0.55, "density_g_per_cm3": 9.1, "volume_Å3_per_atom": 20.56, "magnetic_order": "none", "formation_energy_with_spin_orbit_eV_per_atom": -0.612, "band_gap_with_spin_orbit_eV": 0.41, "least_direct_gap_with_spin_orbit_eV": 0.55, "dimensions_of_bonding": 3, "is_polar": true, "nearest_neighbours_Å": {"Ta–Pd": 2.59, "Pd–Sn": 2.66, "Sc–Pd": 2.73}, "neighbours": {"Sc": "4 Pd (2 at 2.73, 1 at 2.75 and 1 at 2.87 Å) and 6 Sn at 3.11 to 3.17 Å", "Ta": "4 Pd (1 at 2.59, 1 at 2.68 and 2 at 2.69 Å) and 6 Sn at 3.10 to 3.18 Å", "Pd1": "4 Sn (1 at 2.66, 2 at 2.72 and 1 at 2.73 Å), 3 Ta (1 at 2.68 and 2 at 2.69 Å) and 1 Sc at 2.87 Å", "Pd2": "1 Ta at 2.59 Å, 4 Sn (1 at 2.70, 2 at 2.71 and 1 at 2.80 Å) and 3 Sc (2 at 2.73 and 1 at 2.75 Å)", "Sn1": "4 Pd (2 at 2.71, 1 at 2.73 and 1 at 2.80 Å), 4 Sc (1 at 3.11, 2 at 3.12 and 1 at 3.17 Å) and 2 Ta at 3.12 Å", "Sn2": "4 Pd (1 at 2.66, 1 at 2.70 and 2 at 2.72 Å), 4 Ta (1 at 3.10, 2 at 3.15 and 1 at 3.18 Å) and 2 Sc at 3.15 Å"}, "lowest_mixture_of_other_formulas": [{"formula": "Sc2Pd3Sn2", "space_group": "R3m", "share_of_atoms": 0.269, "formation_energy_eV_per_atom": -0.884, "structure_is_by_analogy": true}, {"formula": "ScPdSn", "space_group": "P-62c", "share_of_atoms": 0.269, "formation_energy_eV_per_atom": -0.879, "structure_is_from": "the Materials Project"}, {"formula": "PdSn", "space_group": "Pnma", "share_of_atoms": 0.256, "formation_energy_eV_per_atom": -0.503, "structure_is_from": "the Materials Project"}, {"formula": "Ta13Sn3", "space_group": "Pmmm", "share_of_atoms": 0.205, "formation_energy_eV_per_atom": -0.091, "structure_is_from": "our own calculations"}], "energy_above_that_mixture_meV_per_atom": 9}, "structure": {"cell": {"a": 4.423, "b": 8.884, "c": 6.28}, "sites": [["Sc", "2a", 0, 0.1214, 0], ["Ta", "2a", 0, 0.6263, 0.007], ["Pd", "2a", 0, 0.3852, 0.2633], ["Pd", "2a", 0, 0.8645, 0.2451], ["Sn", "2a", 0, 0.1256, 0.4949], ["Sn", "2a", 0, 0.6267, 0.5126]], "relaxed_in": "r²SCAN", "before_relaxation": {"source": "a calculated one from the Open Quantum Materials Database", "space_group": "Pmn2_1", "cell": {"a": 4.438, "b": 8.908, "c": 6.297}, "sites": [["Sc", "2a", 0, 0.1219, 0], ["Ta", "2a", 0, 0.6267, 0.0047], ["Pd", "2a", 0, 0.3843, 0.2607], ["Pd", "2a", 0, 0.8657, 0.245], ["Sn", "2a", 0, 0.1251, 0.4949], ["Sn", "2a", 0, 0.6265, 0.51]]}}, "notes_on_the_results": {"notes": ["With a gap as narrow as this crystal's, r²SCAN can put the wrong valley lowest, as it does in Ge.", "The formation energy is relative to hcp Sc (ferromagnetic in r²SCAN, unlike the real metal; the moments lower it by about 40 meV per atom), bcc Ta, fcc Pd (ferromagnetic in r²SCAN, unlike the real metal; the moments lower it by about 10 meV per atom) and grey Sn.", "No moments survive from a start with parallel spins.", "The band gap is indirect, from the zone-boundary point k = (0, 0.5, 0) to the zone-boundary point k = (0.5, 0, 0). The least direct gap lies at Γ. Here k is in the reciprocal axes of the conventional cell."]}, "run_times": {"relaxation_and_ground_state": ["The learned potential PET-MAD, first guess at the structure, which DFT may not use (12 atoms): 14 s on 4 vCPUs (AMD EPYC).", "r²SCAN single point, 4 runs (12 atoms): from 16 s (48 k-points) to 32 s (192 k-points) on 4 vCPUs (AMD EPYC), summing to 1.8 min.", "r²SCAN relaxation (12 atoms, 80 k-points, 5 steps): 16 s on 16 vCPUs (AMD EPYC).", "r²SCAN single point with band energies (12 atoms, 96 k-points, bands at 127 k-points): 22 s on 16 vCPUs (AMD EPYC).", "r²SCAN single point with band energies (12 atoms, 96 k-points, bands at 30 k-points): 28 s on 4 vCPUs (AMD EPYC).", "r²SCAN+SOC single point with band energies (12 atoms, 48 k-points, bands at 13 k-points): 30 s on 16 vCPUs (AMD EPYC).", "Together these used 28 vCPU-minutes."]}}